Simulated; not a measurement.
{"step": "BBr* + H* → HBr* + B*", "face": "W(110)", "about": "Part of a network of reactions for the thermal atomic layer deposition of W on itself. The slab was cut from the crystal at rev-vdW-DF2's lattice (a = 3.172 Å), and is 6.7 Å thick, with its lowest 50% of atoms held. In rev-vdW-DF2's tests of this slab with Cl, CO and an adatom, a finer k-mesh than the energies' moved an energy of adsorption by up to 0.04 eV (2.1%), a wider cell (where the site was the same) by 0.010 eV (0.5%), and more held layers by 0.02 eV (0.8%), where the percentages are of those energies' mean size.", "method": "Plane-wave PAW DFT in our DFT code. rev-vdW-DF2 made the structures and vibrations, from starts that learned potentials proposed, and r²SCAN+rVV10, optB88-vdW and RPBE are single points on those structures. optB88-vdW is close kin to rev-vdW-DF2, so their agreement shows little, and RPBE has no dispersion, so it binds large fragments too weakly. A star marks what is adsorbed. Each fragment is alone in its cell on a clean face, where a film that grows is crowded and rough. Energies are electronic, with no zero-point energy unless they say so. The slab is W64, with its lowest 32 atoms held, in a cell of 1.14 nm² by 22.5 Å, with a dipole correction. Its k-mesh is 3×3 for structures and 3×3 for energies, which are extrapolated from a Gaussian smearing of 0.2 eV. Each energy had a search for lower electronic states. rev-vdW-DF2's also tested for a magnet, and the other methods have spin only where it found one. Reactants and products are each at their lowest found, and apart, from runs that aren't among those timed here.", "search": "The learned potential PET-MAD began 36 scans and 80 guesses with the bonds half made, and refined the lowest, which it also tried at 24 other places. Another learned potential climbed from 32 copies of the lowest tops.", "known_errors": ["Against 9 binding energies of H, O and small molecules on Ru, Rh and Ir, derived from measurements, the mean absolute error was 0.33 eV (29% of the mean size) in rev-vdW-DF2, 0.49 (43%) in r²SCAN+rVV10, 0.33 (29%) in optB88-vdW and 0.29 (25%) in RPBE. In rev-vdW-DF2, all of them were too strong. RPBE's error is mostly that of NH₃ and two alkanes, which it binds too weakly or not at all. In rev-vdW-DF2, 7 differences between them of over 0.2 eV (0.61 on average) were 25% off, and 100% had the right sign. So rev-vdW-DF2 missed our pass mark (0.2 eV and 25%, with differences under 50% off and 85% right in sign). Trends between faces are barely tested. No measured case had a halogen, a precursor or a large ligand, or was on Mo or a compound.", "A random 162 steps were searched again on PET-MAD alone, about three times as hard and from another seed. In rev-vdW-DF2 its top was over 0.1 eV lower (about 14% of a typical barrier) in 24, and that much higher in 11. Only 10 of the lower ones were converged saddles that lead to the products, and those were at most 0.5 eV lower.", "As a test of the program alone, VASP made r²SCAN+rVV10 single points on the same structures for 1099 steps of smaller fragments without spin. Its barriers differed from our DFT code's by a mean 0.004 eV (0.6% of their mean size), and by at most 0.03."], "outcome": "Its barrier is unknown, which doesn't show that the step is slow. DFT converged no saddle on the lowest proposed path, and gave no sound estimate of its top.", "reaction_energy_eV": {"rev-vdW-DF2": 1.74, "r²SCAN+rVV10": 1.83, "optB88-vdW": 1.73, "RPBE": 1.82, "range": "0.10 eV, 6% of their mean size (0.10 eV without RPBE)", "signs": "agree"}, "run_times": ["a search for a fragment's poses with the learned potential PET-MAD (66 atoms): 64 s on 16 vCPUs (AMD EPYC).", "a search for a step's saddles with the learned potential PET-MAD (67 atoms): 983 s on 16 vCPUs (AMD EPYC).", "rev-vdW-DF2 search for a saddle and its ends in our DFT code, with the learned potential PET-MAD choosing the steps, 2 runs (67 atoms): 12,517 to 14,038 s each on 16 vCPUs (AMD EPYC, Intel Xeon).", "rev-vdW-DF2 relaxation of a slab in our DFT code (64 atoms): 78 s on 16 vCPUs (Intel Xeon).", "rev-vdW-DF2 single point on a slab in our DFT code, with a search for lower electronic states, 2 runs (64 atoms): 57 to 302 s each on 16 vCPUs (AMD EPYC, Intel Xeon).", "r²SCAN+rVV10 single point on a slab in our DFT code, with a search for lower electronic states (64 atoms): 232 s on 16 vCPUs (Intel Xeon).", "optB88-vdW single point on a slab in our DFT code, with a search for lower electronic states (64 atoms): 48 s on 16 vCPUs (AMD EPYC).", "RPBE single point on a slab in our DFT code, with a search for lower electronic states (64 atoms): 58 s on 16 vCPUs (Intel Xeon).", "searches for saddles and their ends with a learned potential, and not DFT (67 atoms): 21 s on one shared H100.", "rev-vdW-DF2 relaxation of a held top in our DFT code, with the learned potential PET-MAD choosing the steps, 2 runs (67 atoms): 366 to 716 s each on 16 vCPUs (AMD EPYC)."]}